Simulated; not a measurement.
{"property": "XPS core-level shifts at a defect", "host": "zinc-blende GaP", "formula": "GaP", "space_group": "F-43m", "defect": "N on a site of P next to S on a site of P", "symbol": "N_P–S_P(+1)", "charge": 1, "series": ["Core-level shifts of N in zinc-blende GaP", "Core-level shifts of S in zinc-blende GaP", "Core-level shifts of the host's atoms around a guest on a site of P next to S on a site of P in zinc-blende GaP"], "method": "Every value is calculated by DFT, and not measured, in the plane-wave PAW program VASP 6.6.1. The cell has 216 sites, on a lattice from r²SCAN in our DFT code, with one mean-value k-point, a cutoff of 410 eV, a finer grid for the density than usual and the PAW files Ga_GW, N, P_GW and S_GW. The Ga that gets a hole has Ga_d_GW instead, whose d shell is in the valence, both with the hole and without, but not in the relaxation or the table of atoms. The start is the lowest state of this charge in an earlier search of many sites, shapes and spins, in r²SCAN and HSE06. Its relaxation is in the meta-GGA r²SCAN, as a closed shell. That state's bonds, charges and core levels are used to choose at most three atoms, within 5.5 Å of the defect. On that structure, r²SCAN, the screened hybrid HSE06 and the GGA PBEsol give each one's binding energy as the difference of two total energies (ΔSCF), without and with a whole core hole. Its electron leaves the cell, the valence electrons relax, and the atoms and the other core electrons are held. The hole has no spin, and there is no spin–orbit coupling. Such an energy holds a constant of the PAW file, so only its shift is given, from a reference in the same supercell. Our own code aligns each cell with the perfect one by its far atoms' core levels, and takes out the potential of a charged defect's images, as Kumagai and Oba's point charges (Phys. Rev. B 89, 195205) in the crystal's calculated static permittivity. Bader charges are from critic2, with the smooth valence density summed in the whole density's basins, so they can differ from all-electron ones. The warm-ups start from neutral atoms' density, which in a charged cell draws a harmless warning from VASP's mixer (BRMIX).", "definitions": "A positive shift is to a higher binding energy. It's that between two peaks of one sample, with one Fermi level, in the limit of few defects. A defect that moves the Fermi level also moves all the peaks together, which isn't counted. A charged defect's own potential is counted, with no screening by free carriers or by a nearby defect of the other sign. The initial-state part is from the Kohn–Sham core level in the ground state, and the screening part is the rest, which is negative where the electrons screen the hole better than at the reference. The final state is the one that an SCF with a closed shell reached, and there are no satellites, widths or intensities. Few atoms lie beside a dilute defect, so a shift doesn't show that its peak could be seen. A small v is a vacancy.", "lab_check": "This method missed its lab check, whose mark was a mean miss of 25%. On 36 shifts of a host's atom with one or two known bonds changed, r²SCAN's mean miss was 0.63 eV, or 56% of the measured shifts' mean size (59% in HSE06 and 52% in PBEsol). Of the 34 that were measured at 0.3 eV or more, it gave 33 the right sign and 1 almost no shift, but it gave the smaller shift of Si–H in silicon the wrong sign. All are lines of O, C, Si, Ge or As, so no metal's line was checked, and none was measured at a lone defect in a bulk crystal. They are of the same bond at a surface, at an interface or in a film, where its strain, screening and charge differ. Our shift was too large in 13 of the 14 where our defect was charged (mostly O–H), and too small in 15 of the 22 where it was neutral. On 6 shifts between two forms of a guest, mostly in heavily doped or implanted samples, r²SCAN's mean miss was 2.55 eV (89%), with every sign right. Most of that miss is from two shifts in SiO₂ between forms of opposite charge, which it made about 2.5 times too large.", "known_error": "In our tests in r²SCAN, a cell about twice as large moved 35 shifts at 16 charged defects by a mean 0.02 eV (1.5% of their mean size) and at most 0.08, and 12 shifts at 6 neutral ones by a mean 0.04 eV (6%) and at most 0.15, at a deep defect in silicon. A cutoff of 600 eV with harder PAW files for the light elements moved 20 shifts by a mean 0.01 eV (0.7%). Like atoms' core levels in the perfect cells differ by up to 0.04 eV, and mostly by under 0.01, so a shift of under 0.1 eV means little. Searching 61 defects again, with three times the random moves, found a lower state at 7 of their 183 stable charges (4%).", "notes": ["With one k-point, atoms that should be alike beside a deep defect in silicon can differ in their places and shifts, and the most shifted of them is the one given. This host has shown the same error.", "In our tests on a few gas molecules, the frozen core of this PAW file for S made S 2p shifts about 6% larger than all-electron ΔSCF's in PySCF."], "lines": [{"line": "N 1s", "atom": "N1", "which": "the defect's own N", "neighbours_in_r²SCAN": "4 Ga at 2.02 to 2.08 Å", "Bader_charge_in_r²SCAN_e": -1.36, "against": "the line of N_P(0) in the same crystal", "shift_eV": {"r²SCAN": 0.35, "HSE06": 0.35, "PBEsol": 0.33}, "agreement_between_methods": "The three methods agree on the sign. They span 0.02 eV, or 6% of their mean size.", "parts_in_r²SCAN_eV": {"initial_state": 0.35, "screening": 0.0}, "alignment_and_images_included_in_r²SCAN_eV": 0.21, "reference_sites_in_r²SCAN": [{"neighbours": "4 Ga at 2.05 to 2.06 Å", "Bader_charge_e": -1.36}]}, {"line": "S 2p", "atom": "S2", "which": "the defect's own S", "neighbours_in_r²SCAN": "4 Ga at 2.43 to 2.52 Å", "Bader_charge_in_r²SCAN_e": -0.88, "against": "the line of S_P(+1) in the same crystal", "shift_eV": {"r²SCAN": -0.09, "HSE06": -0.09, "PBEsol": -0.08}, "agreement_between_methods": "The three methods agree that it's within 0.1 eV of zero. They span 0.01 eV.", "parts_in_r²SCAN_eV": {"initial_state": -0.08, "screening": -0.01}, "alignment_and_images_included_in_r²SCAN_eV": -0.04, "reference_sites_in_r²SCAN": [{"neighbours": "4 Ga at 2.44 to 2.45 Å", "Bader_charge_e": -0.87}]}, {"line": "Ga 2p", "atom": "Ga3", "which": "the Ga whose bonds the defect changes most, or one of several such, which is on or near a site of its own, 2.0 Å from the nearest part of the defect", "neighbours_in_r²SCAN": "1 N at 2.02 Å, 2 P at 2.37 Å and 1 S at 2.52 Å", "Bader_charge_in_r²SCAN_e": 1.04, "against": "the line of Ga in the perfect crystal", "shift_eV": {"r²SCAN": 0.93, "HSE06": 0.97, "PBEsol": 0.85}, "agreement_between_methods": "The three methods agree on the sign. They span 0.12 eV, or 13% of their mean size.", "parts_in_r²SCAN_eV": {"initial_state": 0.73, "screening": 0.2}, "alignment_and_images_included_in_r²SCAN_eV": 0.17, "reference_sites_in_r²SCAN": [{"neighbours": "4 P at 2.36 Å", "Bader_charge_e": 0.8}]}], "structure_in_r²SCAN": {"shape": "One N lies on a 4-fold site of P, with 4 Ga at 2.02 to 2.08 Å. One S lies on a 4-fold site of P, with 4 Ga at 2.43 to 2.52 Å. Those two atoms are 3.78 Å apart.", "largest_force_eV_per_Å": 0.02, "triplet_above_the_closed_shell_at_this_structure_and_k_point_eV": 1.94, "references": {"N_P(0)": "One N lies on a 4-fold site of P, with 4 Ga at 2.05 to 2.06 Å.", "S_P(+1)": "One S lies on a 4-fold site of P, with 4 Ga at 2.44 to 2.45 Å."}, "primitive_cell_Å": ["2.7260 -2.7260 0.0000", "-2.7260 0.0000 -2.7260", "2.7260 2.7260 0.0000"], "supercell_matrix": [[-3, -6, -3], [-3, 0, 3], [-3, 0, -3]], "nearest_image_Å": 16.4}, "run_times": ["r²SCAN relaxation in VASP, with core levels and a triplet's single point, 3 runs (216 atoms): 1,009 to 1,527 s each on 16 vCPUs (AMD EPYC, Intel Xeon).", "r²SCAN relaxation of the perfect cell in VASP, with core levels (216 atoms): 505 s on 16 vCPUs (AMD EPYC).", "r²SCAN single point in VASP, and its Bader charges in critic2, 4 runs (216 atoms): 733 to 1,510 s each on 16 vCPUs (AMD EPYC).", "r²SCAN single points without a core hole and with each, in VASP, from a semilocal warm-up, 6 runs (216 atoms): 912 to 1,256 s each on 16 vCPUs (AMD EPYC, Intel Xeon).", "HSE06 single point without a core hole, in VASP, from a semilocal warm-up, 6 runs (216 atoms): 1,270 to 2,641 s each on 16 vCPUs (AMD EPYC, Intel Xeon).", "HSE06 single point with a core hole, in VASP, from a semilocal warm-up, 7 runs (216 atoms): 1,549 to 2,720 s each on 16 vCPUs (AMD EPYC, Intel Xeon).", "PBEsol single points without a core hole and with each, in VASP, from a semilocal warm-up, 6 runs (216 atoms): 366 to 1,228 s each on 16 vCPUs (AMD EPYC, Intel Xeon).", "PBEsol single point without a core hole, in VASP, from a semilocal warm-up (216 atoms): 176 s on 16 vCPUs (Intel Xeon)."]}